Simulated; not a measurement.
{"formula": "Y3O4Br", "space_group": "Cmcm", "property": "point defect", "of": {"defect": "Se on Br's site"}, "method": {"name": "HSE06 supercell at one k-point, with the atoms held where r²SCAN left them after a search in PBEsol, and corrected for its size", "program": "VASP 6.6.1, with our DFT code for the band gap and the permittivities, and pydefect 0.10.1 for the correction"}, "notes": ["Charges from +1 to −1 were calculated, in a supercell of 80 atoms whose images lie 11.6 Å apart. There, at one mean-value k-point, away from Γ, VASP relaxed nine defect structures with PBEsol, and then, with r²SCAN, the best at each charge that the defect held. A relaxation stops, often at its first step in the second functional, once it is predicted to gain under 4 meV more in the first or 8 meV in the second, and that gain is counted. One that runs out of steps may have up to 50 meV left. The size correction (after Kumagai and Oba) uses a static permittivity of 9.4 to 15.0 by axis.", "Each charge's spin was chosen at a k-point that splits degenerate levels, and in PBEsol unless another came close there, so a higher one may be the true one. Only the nearest neighbours are listed, so longer bonds may be left out.", "The remaining notes are on the crystal's structure and ground state.", "The gap in r²SCAN is typically 20 to 30% too narrow, by our tests."], "caution": "Some of these results are doubtful; see the notes after them.", "values": {"host_band_gap_eV": 5.77, "stable_charges": [1, 0, -1], "transition_levels": [{"charges": "+1/0", "above_valence_band_eV": 0.66, "below_conduction_band_eV": 5.12}, {"charges": "0/-1", "above_valence_band_eV": 1.97, "below_conduction_band_eV": 3.8}]}, "structure": {"cell": {"a": 4.064, "b": 11.721, "c": 11.616}, "sites": [["Y", "4c", 0, 0.3819, 0.25], ["Y", "8f", 0, 0.3141, 0.603], ["O", "4c", 0, 0.5666, 0.25], ["O", "4c", 0, 0.809, 0.25], ["O", "8f", 0, 0.27, 0.0896], ["Br", "4a", 0, 0, 0]], "relaxed_in": "r²SCAN", "starting_structure": "a calculated one from the Materials Project"}, "ground_state": {"method": "r²SCAN", "program": "our DFT code", "energy_above_hull_meV_per_atom": 0, "magnetic_order": "none"}, "notes_on_the_results": {"notes": ["VASP then ran HSE06 on three of the defect's structures and on the perfect cell, with the atoms held. Those are the states that were stable in r²SCAN or might become so, and the hybrid hasn't tested any other charge. The valence-band top is the perfect cell's highest level, moved by r²SCAN's step from its k-point to the true top, and the gap of 5.8 eV is HSE06's by our DFT code.", "As the Fermi level rises through the gap, the defect's charge goes from +1 to 0, then −1. (+1/0) lies 0.66 eV above the valence-band top and 5.12 eV below the conduction-band bottom. (0/−1) lies 1.97 eV above the valence-band top and 3.80 eV below the conduction-band bottom.", "Counting from the valence-band top, the study from r²SCAN's energies, in the same gap, has (+1/0) at 0.86 eV; (0/−1) at 1.98 eV.", "At a charge of −1, it has 10 Y at 3.13 to 3.88 Å and 12 O at 3.38 to 3.69 Å, where Br had 10 Y at 3.21 to 3.87 Å and 12 O at 3.33 to 3.67 Å. At a charge of 0, with one unpaired electron and 72% of the atoms' spin on one Se, it has 10 Y at 3.18 to 3.88 Å and 12 O at 3.36 to 3.65 Å, where Br had 10 Y at 3.21 to 3.87 Å and 12 O at 3.33 to 3.67 Å. At a charge of +1, with two unpaired electrons and 60% of the atoms' spin on one Se, it has 12 O at 3.20 to 3.67 Å, 10 Y at 3.24 to 3.89 Å and 2 Br at 4.09 Å, where Br had 10 Y at 3.21 to 3.87 Å, 12 O at 3.33 to 3.67 Å and 2 Br at 4.06 Å.", "HSE06 often makes so wide a gap too narrow, by a few tenths of an eV or, in the widest, by over 2 eV, so levels may lie further from one edge or both than is given, and one just inside the true gap may be missed."], "on_the_method": {"known_error": "Only two deep acceptors' levels were checked, which were 0.06 and 0.13 eV deeper than measured."}}, "run_times": {"this_property": ["Our DFT code, r²SCAN single point (16 atoms, 40 k-points): 7 s on 4 vCPUs (Intel Xeon 6975P-C).", "Our DFT code, HSE06 single point with band energies (16 atoms, 24 k-points, bands at 1 k-point): 62 s on 16 vCPUs (AMD EPYC).", "Our DFT code, r²SCAN single point with band energies (16 atoms, 96 k-points, bands at 4 k-points): 12 s on 4 vCPUs (AMD EPYC).", "Our DFT code, r²SCAN DFPT Γ-point phonons, permittivity and Born charges with their ground state (16 atoms, 40 k-points, further k-points of its own for the field's response): 46 s on 16 vCPUs (AMD EPYC).", "pydefect, finite-size charge corrections, 11 runs: 2 to 3 s each on 4 vCPUs (AMD EPYC), summing to 32 s.", "Its runs, timed or not, include those on the perfect crystal, and the semilocal search for the defect's structures."]}}